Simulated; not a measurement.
{"material": "amorphous SiO₂/largely crystalline HfO₂ with an oxide layer of Ba", "family": "dipole layers between amorphous silica and largely crystalline hafnia", "design": {"dopant": "Ba", "codopant": null, "share": 50}, "added_cations_1e14_per_cm2": {"Ba": 7.26}, "method": "Learned potentials made this structure. NEP89 quenched the two films, and PET-MAD relaxed them, and then, with every mass set to 25 u, melted the middle of the stack at 5000 K, held it at 3200 K for 4.5 ps, cooled it to 1400 K in 9 ps and then to 100 K, and relaxed it. r²SCAN at 500 eV (PAW, Γ point, dipole correction) then relaxed it for up to 12 steps, towards 0.12 eV/Å. Atoms tagged 0 stayed where the potentials put them, and those tagged 2 moved as one body. The undoped stacks' and crystalline oxides' values were calculated beforehand in the DFT code, with the same PAW files. A threshold shift is the vacuum step of a blank, which is the same stack with a layer of HfO₂, less this stack's.", "check_against_measurements": "This method missed its check: for six elements, differences between mean shifts were 0.32 V off, where 0.25 was allowed and predicting no change gives 0.44. That supports a large change's direction, and not its size. The other quantities are unchecked. No measured shift was compared for Ba.", "limits": "There is no silicon channel, gate metal or fixed charge, and the layer was put at the interface by hand. The potentials have no explicit long-range electrostatics. PET-MAD's energies favour large dipoles more than r²SCAN's do, so it probably exaggerates differences between layers. The slab's free faces can set its gap. The melt's height is fixed by an assumed volume for each oxide, which the added thickness mostly repeats.", "note": "This is one small glass. Its step scatters from glass to glass by 0.6 to 1.2 V, depending on the layer, so only the mean of many is a prediction. A state's shares are as the DFT code divides it among the atoms, and another division would give other shares.", "zero_of_the_shifts": "The blank only adds HfO₂ to HfO₂, which should shift nothing, yet its vacuum step lies 0.26 ± 0.05 V from that of the stack with no layer, for an unknown cause. So the zero of these shifts is unsure by about that much, and those from the blank were mostly more negative than the measured ones.", "threshold_shift_of_all_cells_V": {"mean": -1.329, "standard_error": 0.079, "cells": 126, "mean_from_the_stack_with_no_layer": -1.066}, "r2SCAN": {"vacuum_step_hafnia_less_silica_eV": -0.675, "slab_gap_eV": 3.667, "highest_filled_state_shares": {"O": 0.87, "Si": 0.0, "Hf": 0.01, "Ba": 0.12}, "lowest_empty_state_shares": {"O": 0.42, "Si": 0.0, "Hf": 0.57, "Ba": 0.01}, "threshold_shift_V": -0.985, "largest_force_left_eV_per_angstrom": 0.09, "dopants": {"Ba": {"effective_coordination_number": 5.36, "oxygen_bond_angstrom": 2.737, "share_of_its_oxygens_on_Si": 0.46, "share_of_its_oxygens_on_Hf": 0.54}}, "Si_O_Si_bridges": 45, "oxygens_on_one_Si": 7, "O_O_bonds": 0}, "structure_from_the_learned_potentials": {"cell_angstrom": [10.5, 10.5, 30.0], "elements": "O O O O O O Si O O O O Si O Si O O O O O O Si Si O O O Si O O Si Si O O Si O O O Si Si O O O Si O Si O Si O O O O O Si Si Si O O Si Si O Si O Si O Si O O O Si O O O Si O Hf Hf O O Hf O Hf Hf O O Hf O O Hf O O O O O Hf Hf Hf O O O O O O Hf O Hf O O O Hf O Hf O Hf Hf Hf O O Hf O O O O O O Hf O O O O O O O O Hf O O O Hf Hf O O Hf Hf O O Ba O Ba Ba Ba O O O O O O Ba Ba O Ba Ba", "tags": "0111001010010010101010111001010000101100101101000110011100100100110111011222112211222222211111112221222212221112211111212111122211211221212221111111111111111111", "positions_angstrom": [[5.513, 0.102, 5.702], [9.857, 0.938, 10.234], [1.943, 9.62, 14.255], [6.304, 7.136, 10.444], [1.048, 9.253, 6.466], [4.401, 6.578, 8.591], [4.293, 3.325, 9.876], [0.268, 1.223, 5.661], [7.29, 0.787, 12.533], [9.171, 1.807, 7.648], [7.974, 6.078, 5.533], [7.939, 2.131, 13.212], [6.774, 4.021, 6.512], [9.333, 6.546, 8.275], [9.158, 2.57, 12.139], [2.059, 8.61, 8.78], [0.285, 0.611, 12.83], [5.366, 3.629, 8.593], [9.352, 6.508, 9.882], [2.837, 3.448, 9.153], [5.062, 7.727, 9.517], [8.251, 4.642, 6.312], [8.567, 8.214, 11.628], [10.493, 6.524, 12.219], [6.937, 3.363, 13.256], [6.03, 10.327, 8.717], [4.247, 4.987, 6.549], [6.42, 0.074, 10.256], [10.263, 1.562, 8.8], [2.226, 8.668, 10.42], [8.074, 7.434, 7.72], [4.642, 2.486, 6.294], [9.298, 1.867, 6.027], [9.106, 3.44, 5.59], [2.79, 1.433, 13.0], [2.879, 0.58, 6.202], [6.206, 10.363, 11.846], [1.558, 6.026, 12.027], [4.71, 0.629, 8.176], [7.489, 8.835, 5.606], [4.702, 0.105, 12.34], [4.408, 0.924, 6.586], [2.354, 7.367, 11.529], [3.416, 0.806, 11.612], [7.22, 0.104, 7.663], [7.083, 7.554, 11.836], [5.75, 8.758, 8.479], [9.016, 5.047, 7.701], [2.831, 7.26, 6.645], [1.232, 2.498, 11.262], [2.376, 10.221, 11.032], [1.318, 0.357, 6.582], [1.547, 7.996, 7.372], [1.459, 3.572, 10.03], [4.775, 4.226, 11.086], [1.459, 5.016, 10.737], [7.268, 7.373, 6.287], [4.265, 6.544, 6.969], [6.331, 8.851, 12.468], [5.257, 3.793, 6.98], [1.049, 0.831, 8.119], [9.924, 7.524, 11.066], [5.643, 7.14, 6.326], [7.098, 10.354, 6.051], [4.102, 1.817, 10.565], [4.019, 8.53, 10.412], [0.276, 7.023, 7.655], [10.399, 1.623, 11.634], [0.473, 8.611, 10.607], [0.211, 3.149, 9.091], [8.124, 0.929, 5.389], [1.612, 0.638, 13.878], [2.049, 1.408, 20.69], [0.443, 1.916, 24.18], [0.444, 7.171, 24.178], [5.696, 3.069, 24.602], [1.301, 1.628, 15.096], [7.431, 0.752, 20.36], [9.197, 8.321, 24.603], [9.194, 9.756, 23.074], [0.405, 2.412, 16.739], [9.251, 1.616, 20.501], [2.188, 8.319, 24.604], [7.443, 7.172, 24.183], [7.443, 0.667, 22.594], [3.943, 0.667, 22.592], [2.194, 4.505, 23.081], [5.694, 8.32, 24.611], [9.194, 5.878, 24.552], [5.801, 2.022, 20.415], [3.429, 5.848, 18.728], [1.951, 3.837, 16.762], [6.059, 9.278, 17.651], [3.723, 7.676, 19.915], [5.541, 2.492, 18.203], [4.263, 8.162, 18.004], [7.447, 3.393, 22.787], [3.944, 5.918, 22.596], [0.447, 5.91, 22.599], [5.689, 7.196, 20.244], [0.445, 3.384, 22.789], [3.943, 7.169, 24.183], [5.691, 0.629, 24.548], [2.192, 9.754, 23.073], [9.837, 0.697, 17.024], [0.443, 8.634, 22.78], [2.196, 5.877, 24.553], [5.695, 4.51, 23.077], [9.625, 6.982, 15.39], [3.989, 0.904, 20.324], [0.656, 2.709, 18.768], [5.693, 9.757, 23.079], [9.197, 4.507, 23.08], [5.0, 6.207, 17.393], [6.588, 7.36, 17.058], [4.986, 0.408, 18.422], [0.421, 2.569, 20.793], [7.086, 10.145, 16.203], [2.192, 3.066, 24.61], [4.388, 5.973, 15.566], [3.944, 3.392, 22.792], [8.865, 9.624, 21.047], [1.784, 4.371, 20.816], [2.28, 4.155, 18.739], [7.488, 1.825, 18.487], [9.192, 0.626, 24.547], [3.944, 8.64, 22.794], [0.443, 0.66, 22.595], [9.58, 4.361, 20.992], [6.087, 2.354, 16.285], [7.442, 5.919, 22.599], [9.013, 6.988, 20.122], [7.932, 1.474, 16.48], [9.194, 3.068, 24.606], [5.692, 5.878, 24.551], [5.9, 9.869, 21.036], [7.444, 1.923, 24.176], [0.318, 6.068, 20.462], [7.443, 8.641, 22.792], [2.192, 0.624, 24.545], [3.942, 1.919, 24.177], [7.439, 8.104, 20.627], [3.162, 9.577, 20.228], [3.652, 2.661, 18.966], [3.887, 8.013, 13.624], [1.745, 7.43, 20.378], [1.3, 6.256, 16.068], [0.41, 9.852, 19.515], [8.407, 4.523, 18.783], [0.568, 5.465, 18.6], [8.58, 1.582, 14.556], [7.448, 9.439, 19.042], [9.202, 3.362, 16.517], [7.06, 6.299, 12.784], [5.901, 4.51, 18.011], [7.304, 4.426, 10.844], [7.794, 5.447, 15.136], [2.27, 5.559, 13.37], [9.321, 9.26, 14.673], [4.189, 3.754, 13.992]]}, "structure_after_r2SCAN": {"cell_angstrom": [10.5, 10.5, 30.0], "elements": "O O O O O O Si O O O O Si O Si O O O O O O Si Si O O O Si O O Si Si O O Si O O O Si Si O O O Si O Si O Si O O O O O Si Si Si O O Si Si O Si O Si O Si O O O Si O O O Si O Hf Hf O O Hf O Hf Hf O O Hf O O Hf O O O O O Hf Hf Hf O O O O O O Hf O Hf O O O Hf O Hf O Hf Hf Hf O O Hf O O O O O O Hf O O O O O O O O Hf O O O Hf Hf O O Hf Hf O O Ba O Ba Ba Ba O O O O O O Ba Ba O Ba Ba", "tags": "0111001010010010101010111001010000101100101101000110011100100100110111011222112211222222211111112221222212221112211111212111122211211221212221111111111111111111", "positions_angstrom": [[5.513, 0.102, 5.702], [9.88, 0.923, 10.225], [1.909, 9.682, 14.279], [6.314, 7.152, 10.407], [1.048, 9.253, 6.466], [4.401, 6.578, 8.591], [4.287, 3.359, 9.883], [0.268, 1.223, 5.661], [7.375, 0.723, 12.57], [9.171, 1.807, 7.648], [7.974, 6.078, 5.533], [7.933, 2.188, 13.105], [6.774, 4.021, 6.512], [9.333, 6.546, 8.275], [9.134, 2.608, 12.013], [2.059, 8.61, 8.78], [0.276, 0.683, 12.845], [5.366, 3.629, 8.593], [9.365, 6.54, 9.876], [2.837, 3.448, 9.153], [5.056, 7.732, 9.514], [8.251, 4.642, 6.312], [8.569, 8.28, 11.564], [10.497, 6.57, 12.2], [6.851, 3.344, 13.066], [6.03, 10.327, 8.717], [4.247, 4.987, 6.549], [6.444, 0.091, 10.249], [10.263, 1.562, 8.8], [2.231, 8.693, 10.415], [8.074, 7.434, 7.72], [4.642, 2.486, 6.294], [9.298, 1.867, 6.027], [9.106, 3.44, 5.59], [2.803, 1.452, 12.988], [2.879, 0.58, 6.202], [6.243, 10.374, 11.844], [1.546, 6.039, 11.975], [4.71, 0.629, 8.176], [7.489, 8.835, 5.606], [4.745, 0.145, 12.333], [4.408, 0.924, 6.586], [2.355, 7.369, 11.478], [3.445, 0.837, 11.616], [7.22, 0.104, 7.663], [7.112, 7.574, 11.78], [5.75, 8.758, 8.479], [9.016, 5.047, 7.701], [2.831, 7.26, 6.645], [1.237, 2.525, 11.247], [2.412, 10.243, 11.03], [1.318, 0.357, 6.582], [1.547, 7.996, 7.372], [1.451, 3.585, 10.009], [4.726, 4.314, 11.056], [1.414, 5.044, 10.678], [7.268, 7.373, 6.287], [4.265, 6.544, 6.969], [6.336, 8.844, 12.438], [5.257, 3.793, 6.98], [1.049, 0.831, 8.119], [9.933, 7.575, 11.051], [5.643, 7.14, 6.326], [7.098, 10.354, 6.051], [4.134, 1.853, 10.572], [4.029, 8.552, 10.406], [0.276, 7.023, 7.655], [10.403, 1.652, 11.611], [0.487, 8.662, 10.604], [0.208, 3.149, 9.07], [8.124, 0.929, 5.389], [1.61, 0.701, 13.888], [2.086, 1.846, 20.5], [0.476, 2.447, 23.983], [0.477, 7.702, 23.981], [5.729, 3.6, 24.404], [1.379, 1.755, 15.073], [7.476, 1.248, 20.18], [9.23, 8.851, 24.406], [9.227, 10.286, 22.877], [0.472, 2.732, 16.612], [9.282, 2.124, 20.346], [2.221, 8.849, 24.407], [7.476, 7.703, 23.986], [7.476, 1.197, 22.396], [3.976, 1.197, 22.394], [2.227, 5.036, 22.884], [5.727, 8.851, 24.413], [9.227, 6.409, 24.354], [5.83, 2.525, 20.22], [3.47, 6.279, 18.53], [1.994, 4.187, 16.559], [6.055, 9.706, 17.526], [3.735, 8.141, 19.676], [5.596, 2.98, 18.055], [4.243, 8.601, 17.755], [7.48, 3.924, 22.59], [3.976, 6.448, 22.399], [0.48, 6.44, 22.401], [5.742, 7.747, 19.942], [0.478, 3.914, 22.592], [3.976, 7.699, 23.985], [5.724, 1.159, 24.351], [2.225, 10.284, 22.876], [9.852, 1.063, 16.996], [0.476, 9.164, 22.583], [2.229, 6.407, 24.356], [5.728, 5.04, 22.88], [9.451, 7.168, 15.326], [4.03, 1.374, 20.13], [0.699, 3.148, 18.61], [5.726, 10.288, 22.882], [9.23, 5.038, 22.883], [5.04, 6.643, 17.204], [6.593, 7.819, 16.856], [5.039, 0.89, 18.227], [0.467, 3.023, 20.644], [7.064, 10.564, 16.07], [2.224, 3.596, 24.412], [4.487, 6.25, 15.383], [3.977, 3.922, 22.595], [8.897, 10.13, 20.856], [1.823, 4.845, 20.617], [2.308, 4.601, 18.54], [7.541, 2.328, 18.346], [9.225, 1.157, 24.35], [3.977, 9.171, 22.596], [0.476, 1.19, 22.398], [9.618, 4.865, 20.796], [6.18, 2.837, 16.122], [7.475, 6.45, 22.402], [9.078, 7.497, 19.91], [7.987, 1.85, 16.386], [9.227, 3.599, 24.409], [5.725, 6.409, 24.354], [5.931, 10.388, 20.843], [7.477, 2.453, 23.979], [0.36, 6.544, 20.256], [7.476, 9.171, 22.595], [2.225, 1.154, 24.348], [3.976, 2.449, 23.98], [7.499, 8.599, 20.442], [3.231, 10.041, 19.981], [3.692, 3.121, 18.772], [3.871, 8.092, 13.55], [1.776, 7.907, 20.164], [1.194, 6.563, 15.785], [0.43, 10.302, 19.304], [8.511, 4.986, 18.569], [0.619, 5.917, 18.389], [8.644, 1.817, 14.47], [7.498, 9.921, 18.858], [9.285, 3.683, 16.323], [7.141, 6.291, 12.677], [5.986, 4.99, 17.853], [7.268, 4.464, 10.768], [7.679, 5.523, 15.047], [2.234, 5.56, 13.319], [9.063, 9.44, 14.613], [4.137, 3.815, 14.069]]}, "run_times": ["melt and quench of 2 cells with the learned potential PET-MAD, 64 runs (160 atoms): 2,282 to 7,462 s each on 4 vCPUs (AMD EPYC, Intel Xeon).", "r²SCAN relaxation, 126 runs (160 atoms): 100 to 864 s each on 16 vCPUs (AMD EPYC, Intel Xeon).", "HSE06 single point, 4 runs (160 atoms): 441 to 710 s each on 16 vCPUs (AMD EPYC, Intel Xeon)."]}